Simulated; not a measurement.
{"fragment": "IrCl", "formula": "IrCl", "covered_by": "I*, 6 in the cell, or 5.8 a nm²", "face": "Ir(111)", "about": "Part of a network of reactions for the thermal atomic layer deposition of Ir on itself. The slab was cut from the crystal at rev-vdW-DF2's lattice (a = 3.859 Å), and is 11.1 Å thick, with its lowest 67% of atoms held. In rev-vdW-DF2's tests of this slab with Cl, CO and an adatom, a finer k-mesh than the energies' moved an energy of adsorption by up to 0.02 eV (1.0%), a wider cell (where the site was the same) by 0.05 eV (2.3%), and more held layers by 0.06 eV (2.9%), where the percentages are of those energies' mean size.", "method": "Plane-wave PAW DFT in our DFT code. rev-vdW-DF2 made the structures and vibrations, from starts that learned potentials proposed, and r²SCAN+rVV10, optB88-vdW and RPBE are single points on those structures. optB88-vdW is close kin to rev-vdW-DF2, so their agreement shows little. RPBE has no dispersion, so it binds large fragments too weakly, to the slab and to each other. A star marks what is adsorbed. Energies are electronic, with no zero-point energy unless they say so. PET-MAD ran with D3 dispersion. The slab is Ir96, with its lowest 64 atoms held, in a cell of 1.03 nm² by 27.5 Å, with a dipole correction. Its k-mesh is 2×2 shifted for structures and 3×3 shifted for energies, which are extrapolated from a Gaussian smearing of 0.2 eV. Each energy had a search for lower electronic states. rev-vdW-DF2's also tested for a magnet, and the other methods have spin only where it found one. In a bond or a structure the slab's atoms are marked (s) and the layer's (l), and z is from the slab's highest atom under the layer alone. Atoms count as bonded within 1.22 times the sum of their covalent radii plus 0.1 Å, and hollows of different stacking aren't told apart. Wavenumbers are with the slab held still, so by the reduced mass the stretch of a bond to one of its atoms is too low, by up to about half where that atom is much the lighter. The layer is held still too, so the stretch of a heavy atom's bond to one of its light atoms can be several times too low. The layer's copies are spectators, and whatever the equation names is added to them. Every structure has that same count, which stay whole on the slab but are arranged anew, and its energy is taken against the layer alone, as its own search arranged it, which needn't be the lowest way. What is added can squeeze the spectators into the rest of a small cell, which can cost more than on a wide face at this coverage. Only a metal atom that is added, bare or in a complex, may bond to spectators, and not if one of its ligands is their like. Any other bond to one counts as another species, and so as another step. Whether such a layer would form, or last at a process's temperature, isn't tested here.", "the_layer_alone_in_rev-vdW-DF2": {"copies_by_their_bonds": {"I to 3 Ir": 4, "I to 2 Ir": 1, "I to 1 Ir": 1}}, "known_errors": ["Against 9 binding energies of H, O and small molecules on Ru, Rh and Ir, derived from measurements, the mean absolute error was 0.33 eV (29% of the mean size) in rev-vdW-DF2, 0.49 (43%) in r²SCAN+rVV10, 0.33 (29%) in optB88-vdW and 0.29 (25%) in RPBE. In rev-vdW-DF2, all of them were too strong. RPBE's error is mostly that of NH₃ and two alkanes, which it binds too weakly or not at all. In rev-vdW-DF2, 7 differences between them of over 0.2 eV (0.61 on average) were 25% off, and 100% had the right sign. So rev-vdW-DF2 missed our pass mark (0.2 eV and 25%, with differences under 50% off and 85% right in sign). Trends between faces are barely tested. No measured case had a halogen, a precursor or a large ligand, or was on Mo or a compound.", "In all 26 whole reactions that were checked against tabulated enthalpies (of metal halides, carbonyls and RuO₄), all four methods put the way from the gaseous precursor to the film too far uphill, by a mean 1.6 to 1.9 eV a molecule (47% to 57% of the mean size). Their spread doesn't show this error, and how it's shared among the steps is unknown.", "That check is of clean faces. Among spectators only two values were checked, water's binding among O on Ru and CO's barrier to burning among O on Rh (with 0.44 of a layer, against the measured 0.5), and the mean absolute error was 0.18 eV (20% of the mean size) in rev-vdW-DF2, 0.33 (37%) in r²SCAN+rVV10, 0.18 (21%) in optB88-vdW and 0.27 (30%) in RPBE. These are too few for a pass.", "A lower arrangement may exist. A fragment that is no step's reactant has seldom had such a start.", "Of 161 random states and tops on covered faces, a search twice as long from another seed found one lower by over 0.1 eV for 29 (18%), by 1.12 eV at most, and only a higher one for 25. It found one for 1 of the 2 that had none.", "In 14 random cases with no spin in the narrower cells, VASP's r²SCAN+rVV10 gave the saddles' heights over their two ends within 0.008 eV of this program's on average (1.0% of their mean size), and 0.04 eV at worst."], "search": "The learned potential PET-MAD relaxed 56 starts, and then 32 changes to the lowest. Some were set aside, as it broke up (1 start). Another learned potential relaxed the lowest again. DFT relaxed 5 of the proposed structures.", "reaction": "Ir(solid) + HCl(g) → IrCl* + 0.5 H2(g)", "its_energy_eV": {"covered": {"rev-vdW-DF2": 0.3, "r²SCAN+rVV10": 0.35, "optB88-vdW": 0.18, "RPBE": 0.59, "range": "0.41 eV, 115% of their mean size (0.17 eV without RPBE)", "signs": "agree"}, "clean": {"rev-vdW-DF2": 0.02, "r²SCAN+rVV10": -0.05, "optB88-vdW": -0.1, "RPBE": 0.11}}, "rise_from_the_clean_face_eV": {"rev-vdW-DF2": 0.28, "r²SCAN+rVV10": 0.4, "optB88-vdW": 0.28, "RPBE": 0.49, "range": "0.21 eV, 58% of their mean size (0.12 eV without RPBE)", "signs": "agree"}, "in_rev-vdW-DF2": {"bonded": "Ir to 3 Ir; Ir to a spectator's I (×3)", "bonded_on_the_clean_face": "Ir to 3 Ir", "bonds_to_the_slab_Å": {"Ir1–Ir(s)": [2.63, 2.7, 2.73]}, "own_bonds_Å": {"Ir1–Cl2": 2.38}, "bader_charge_e": -0.34, "bader_charges_e": {"Ir1": 0.14, "Cl2": -0.48}, "work_function_eV": {"the_layer_alone": 4.55, "with_it": 5.12}, "wavenumbers_cm-1": "60 97 103 126 133 289", "to_the_nearest_spectators_Å": ["Ir1–I(l) 2.63", "Ir1–I(l) 2.74", "Ir1–I(l) 2.77"], "structure_Å": "Ir1 0.00 0.00 2.07; Cl2 0.46 -0.07 4.40; Ir(s) -0.12 -1.53 -0.15; Ir(s) -1.42 0.79 -0.12; Ir(s) 1.31 0.80 -0.07; I(l) -0.18 2.58 2.53; I(l) 1.48 -2.31 2.17; I(l) -2.43 -1.22 2.61"}, "run_times": ["a search for a fragment's layers with the learned potential PET-MAD (106 atoms): 1,643 s on 16 vCPUs (AMD EPYC).", "anneals by molecular dynamics, and relaxations with a learned potential, and not DFT (102 atoms): 94 s on one shared H100.", "relaxations with a learned potential, and not DFT, 2 runs (102 to 104 atoms): 1 to 2 s each on one shared H100.", "rev-vdW-DF2 relaxation of a slab in our DFT code, 9 runs (102 to 104 atoms): 122 to 1,113 s each on 16 vCPUs (AMD EPYC, Intel Xeon).", "rev-vdW-DF2 single point on a slab in our DFT code, with a search for lower electronic states, 3 runs (102 to 104 atoms): 68 to 807 s each on 16 vCPUs (AMD EPYC, Intel Xeon).", "a search for a fragment's poses with the learned potential PET-MAD (98 atoms): 146 s on 16 vCPUs (AMD EPYC).", "a search for a fragment's poses among spectators with the learned potential PET-MAD (104 atoms): 442 s on 16 vCPUs (Intel Xeon).", "r²SCAN+rVV10 single point on a slab in our DFT code, with a search for lower electronic states, 2 runs (102 to 104 atoms): 312 to 855 s each on 16 vCPUs (AMD EPYC, Intel Xeon).", "optB88-vdW single point on a slab in our DFT code, with a search for lower electronic states, 2 runs (102 to 104 atoms): 108 to 113 s each on 16 vCPUs (AMD EPYC).", "RPBE single point on a slab in our DFT code, with a search for lower electronic states, 2 runs (102 to 104 atoms): 91 to 137 s each on 16 vCPUs (AMD EPYC, Intel Xeon).", "rev-vdW-DF2 force constants of an adsorbate by finite differences in our DFT code (104 atoms): 269 s on 16 vCPUs (AMD EPYC)."]}